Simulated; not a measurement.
{"formula": "Ag2Zn3Al2", "space_group": "C2/m", "property": "orbital make-up of the electronic states", "method": {"name": "r²SCAN, with Löwdin's projections of the states", "program": "our DFT code", "known_error": "In our tests on 61 crystals, our DFT code and VASP agreed within 0.05 eV on a centre and 1 point on a share nine times in ten, but another choice of orbitals often changes a share by 10 to 60% of itself, and typically moves a centre by 0.1 eV, or by 0.3 for an early metal's d and 0.7 for a metal's p."}, "notes": ["Our DFT code projects the states on free atoms' orbitals, made orthogonal by Löwdin's method, and our own script averages over energy, so counts and shares are approximate.", "A shell's centre is the mean energy of the middle 80% of its filled states, over all its element's atoms, and its marks are the means around their 10% and 90% points. Its count includes its share of the bonds, so a formally empty shell has one too.", "In our tests against measurement (in arXiv:1505.05245 and arXiv:2007.11150), r²SCAN put the d states of Zn and Cd 1.6 to 3.2 eV too high.", "Energies are from the Fermi level, and states are counted down to −12 eV, or −17 for Zn 3d and Al 3p. A shell may have gaps between its marks, so its centre is a mean and needn't be a level. Weight in a distant band can pull a mark far out, and the centre too.", "Densities of states are of both spins, and are converged to about 5%, except beside narrow peaks and in dips. Those at the Fermi level are averaged over about 0.1 eV, so beside a steep edge they take in its tail."], "caution": "Some of these results are doubtful; see the notes after them.", "values": {"filled_shells": {"Ag 4d": {"electrons_per_atom": 9.8, "centre_eV": -5.46, "lower_mark_eV": -6.6, "upper_mark_eV": -4.2}, "Zn 3d": {"electrons_per_atom": 10.0, "centre_eV": -7.92, "lower_mark_eV": -8.4, "upper_mark_eV": -7.3}, "Al 3p": {"electrons_per_atom": 2.9, "centre_eV": -4.21, "lower_mark_eV": -8.4, "upper_mark_eV": -0.9}}, "states_at_the_fermi_level_per_eV_per_atom": 0.3, "mean_states_per_eV_per_atom_in_ranges_from_the_fermi_level": {"−1.5 to 0 eV": 0.28, "−0.3 to 0 eV": 0.31, "0 to 0.3 eV": 0.27, "0 to 1.5 eV": 0.28}, "shares_at_the_fermi_level_percent": {"Al 3p": 30, "Ag 4d": 5, "Zn 3d": 1, "the rest": 63}, "states_at_the_fermi_level_per_eV_per_atom_of_its_element": {"Ag 4d": 0.057, "Zn 3d": 0.008, "Al 3p": 0.32}}, "structure": {"cell": {"a": 13.196, "b": 2.981, "c": 6.437, "beta": 118.32}, "sites": [["Ag", "4i", 0.145, 0, 0.4745], ["Zn", "2a", 0, 0, 0], ["Zn", "4i", 0.2142, 0, 0.1284], ["Al", "4i", 0.4363, 0, 0.2559]], "relaxed_in": "r²SCAN", "starting_structure": "a calculated one from the Alexandria database"}, "ground_state": {"method": "r²SCAN", "program": "our DFT code", "energy_above_hull_meV_per_atom": 68, "magnetic_order": "none"}, "repeats": [{"of": "the analysis of the shells", "report": ["Our own script projected VASP's r²SCAN states of our DFT code's structure on free atoms' orbitals, made orthogonal by Löwdin's method, so counts and shares are approximate.", "Filled states per atom, of the shells that this analysis covers, with their centre, and in brackets their mean energies around the 10% and the 90% mark: Ag 4d, 9.8 electrons at −5.45 eV (−6.59 to −4.22); Zn 3d, 10.0 electrons at −7.92 eV (−8.39 to −7.31); Al 3p, 2.9 electrons at −4.19 eV (−8.38 to −0.90).", "Energies are from the Fermi level, and states are counted down to −12 eV, or −17 for Zn 3d and Al 3p. A shell may have gaps between its marks, and a little weight in a distant band can pull either one far out."]}, {"of": "the analysis of the Fermi level", "report": ["Our own script projected VASP's r²SCAN states of our DFT code's structure on free atoms' orbitals, made orthogonal by Löwdin's method, so counts and shares are approximate.", "States at the Fermi level, per eV and per atom of each element: Ag 4d 0.059, Zn 3d 0.008 and Al 3p 0.333. So the states there are 5% Ag 4d, 1% Zn 3d, 31% Al 3p and 63% in other orbitals.", "All the states, of both spins, per eV and atom: 0.310 at the Fermi level. Below it they average 0.310 over 0.3 eV and 0.280 over 1.5 eV, and above it 0.266 and 0.284.", "Within 1.5 eV of the Fermi level, and averaged over about 0.1 eV, that density is highest (0.34) at +1.20 eV. It is lowest (0.24) at +0.30 eV."]}], "notes_on_the_results": {"notes": ["Within 1.5 eV of the Fermi level the density of states, per eV and atom and averaged over about 0.1 eV, is highest (0.34) at +1.20 eV. Within 1.5 eV of the Fermi level it is lowest (0.24) at +0.30 eV.", "The rest of the states lies in shells that aren't named, such as most elements' outer s, or in no orbital, as between the atoms. At the Fermi level it is so large that the named shells are a poor description. Most metals' empty p shells aren't projected on, so their neighbours' counts and shares take in part of that weight."]}, "run_times": {"this_property": ["Our DFT code, r²SCAN single point with density of states (7 atoms, 864 k-points, 6,348-point k-mesh for the density of states): 69 s on 16 vCPUs (Intel Xeon)."]}}